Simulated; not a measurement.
{"film": "amorphous Ga₂O₃", "defect": "an oxygen vacancy", "method": "Plane-wave PAW DFT in VASP 6.6.1, with the potentials In_d, Ga_d_GW, Zn, O and H, at 450 eV, in a periodic amorphous cell of about 72 metal atoms, made self-consistent at the one k-point (¼, ¼, ¼). Each run begins with a rough one in PBEsol, which in a charged cell gives a BRMIX warning, as it starts from neutral atoms. Every run is a single point at a structure that r²SCAN relaxed in our DFT code, in a cell that a learned potential had quenched. A defect's structure is a minimum from a search about one site. It needn't be the lowest there, nor its charge the stable one. The cell has one defect for about 100 O, and a uniform background cancels any charge. Its O are matched to the perfect film's by the least movement, which also names any vacant site, and a distance from the defect is from the nearest of that site and its H. r²SCAN and LAK are meta-GGAs, and HSE06 is a screened hybrid. A shift is a core electron's binding energy, as XPS sees it, less its element's mean in the perfect cell. An initial-state shift has no hole, and is that of the depth of r²SCAN's 1s level, for the metals too. A shift with the hole comes from the cost in total energy of taking an electron from one atom's O 1s, In 3d, Ga 2p or Zn 2p shell and out of the cell, while the valence electrons relax, without spin, and the atoms and the other core electrons are held. That cost less the 1s level's depth is set against its mean over eight O, or two atoms of that metal, drawn at random from the perfect cell, and the difference is added to the initial-state shift. A defect's cell is aligned with the perfect one on the levels of the half of the atoms that lie furthest from the defect. The atoms described are any hydroxyl's O, the nearest metal to any H on metal and, where electrons are trapped, the nearby metal or pair of metals whose spheres gain most s electrons in r²SCAN. Beside an H, those must also match the metals that hold the electrons in our DFT code. If that leaves no O or no metal, the most changed one is added, which is that within 4 Å whose 1s level the defect moves most, up or down. In, Ga and Zn count as bonded to O within 2.65, 2.35 and 2.5 Å, and to H within 2.45, 2.2 and 2.25, and H to O within 1.3.", "film's_making": "The film is modelled by 8 cubic, periodic and stoichiometric cells of 180 atoms, with no surface and no hydrogen of their own. A learned potential cooled each from a melt, at 10 K/ps from 1,900 to 700 K, at no pressure. r²SCAN relaxed the cells to zero pressure, though a cube keeps a shear stress of about 1 GPa, and aged them: it put a vacancy (neutral, and +2) or a proton at each O, or a hydride beside each metal atom, relaxed, undid that and relaxed again, and kept any form that was over 0.04 eV lower with no O–O or metal–metal bond. A wider search can still find lower ones. A sputtered or ALD film isn't made so, and its structure may differ.", "known_errors": "An initial-state shift can have the wrong sign beside a defect: in our first 450 or so defects, r²SCAN's hole added 0.4 to 1.0 eV at a hydroxyl, and took 0.3 to 1.0 eV from a metal with trapped electrons, 0.2 ± 0.1 from a hydride's metal and 0.1 ± 0.2 from an O beside a vacancy. Beside a charged defect that was alone, with no free carriers, the shifts would be roughly 0.2 eV higher for each positive charge and lower for each negative one, which can be 100% of them, and that isn't added. The few drawn atoms leave the zero of the shifts with a hole unsure by about 0.04 eV, or 8% of a shift of 0.5 eV. In five defects' cells, a cutoff of 600 eV or four k-points moved r²SCAN's shifts by at most 0.01 eV, or 2% of their mean size. Between gases, such shifts were within about 5% of those of PySCF with all electrons, though each metal had only two or three gases. No larger cell was tried, and no second code has repeated a film.", "lab_check": "Against hydroxyls' measured O 1s shifts in eight crystalline hydroxides and oxyhydroxides, r²SCAN's were 14% (0.16 eV) off on average, mostly too small, which passes our bar of 25%. LAK's and HSE06's were 12% off. In amorphous InGaZnO₄, ZnGa₂O₄ and ZnAl₂O₄, seven separations of O 1s from a metal's line, less the same in that metal's own oxide, were 92% (0.23 eV) off in r²SCAN, which misses that bar, though the sources themselves scatter by 0.1 to 0.3 eV. The shifts of metal–metal bonds in GaSe and InSe had the right sign and were 33% too small, but are too few for a test. No shift at a vacancy or a hydride was checked.", "series": "XPS shifts: oxygen vacancies in amorphous Ga₂O₃", "cell": {"name": "cell 6, site 126", "atoms_with_no_defect": "Ga72 O108", "side_Å": 12.91, "film's_density_g/cm³": 5.26}, "charge": "+2", "metals_about_the_vacant_site_in_the_perfect_film": "Ga3", "atoms_within_4_Å_of_the_defect_or_described_below,_by_their_numbers_in_this_cell,_xyz_in_Å": "the vacant site: 0.00 0.00 0.00; O 118: 0.59 -0.08 -1.72; Ga 45: 1.19 1.43 -0.69; Ga 52: -0.50 -1.54 -1.55; Ga 49: -0.48 -0.93 2.33; O 122: 0.40 2.53 0.60; O 168: -2.23 -1.20 -0.99; O 78: -2.06 -0.21 1.84; O 136: 0.49 0.64 2.74; O 133: 0.75 -2.20 1.85; O 124: 0.50 -2.93 -0.90; Ga 60: -3.12 -0.19 0.35; O 123: 3.00 1.09 -0.48; O 148: -2.91 1.50 -0.33; O 163: 0.87 2.35 -2.22; Ga 28: -0.10 2.42 2.41; Ga 22: 0.76 0.65 -3.55; Ga 30: 0.05 -3.65 0.86; O 138: 3.21 -1.76 -0.99; O 103: -1.85 -3.41 0.77", "atoms": [{"line": "O 1s of atom 118", "is": "the most changed O within 4 Å", "neighbours_(and_how_many_O_each_metal_has)": "Ga at 1.83 Å (4 O), Ga at 1.92 Å (4 O), Ga at 1.98 Å (5 O)", "from_the_defect_Å": 1.82, "in_the_perfect_film": "Ga at 1.81 Å (4 O), Ga at 1.86 Å (5 O), Ga at 2.15 Å (5 O)", "moved_from_there_Å": 0.64, "initial-state_shift_in_r²SCAN_eV": 0.73, "of_which_the_change_from_the_perfect_film_eV": 1.28, "shift_with_the_hole_eV": {"r²SCAN": 0.65, "LAK": 0.67, "HSE06": 0.67}}, {"line": "Ga 2p of atom 45", "is": "the most changed metal within 4 Å", "neighbours": "O at 1.81, 1.85, 1.88 and 1.92 Å; nearest metal Ga at 2.99 Å", "from_the_defect_Å": 1.99, "in_the_perfect_film": "O at 1.82, 1.86, 1.92, 2.02 and 2.15 Å; nearest metal Ga at 3.06 Å", "moved_from_there_Å": 0.18, "initial-state_shift_in_r²SCAN_eV": 0.6, "of_which_the_change_from_the_perfect_film_eV": 0.88, "shift_with_the_hole_eV": {"r²SCAN": 0.62, "LAK": 0.59, "HSE06": 0.69}}], "other_atoms_within_4_Å": {"columns": "the atom (and its neighbours), its distance from the defect in Å, its initial-state shift in r²SCAN, and the change in that from the perfect film, in eV", "rows": ["Ga 52 (4 O, was 5 O) 2.24 0.52 0.66", "Ga 49 (4 O) 2.55 0.57 0.68", "O 122 (Ga3) 2.63 1.01 0.95", "O 168 (Ga3) 2.72 0.73 0.41", "O 78 (Ga3) 2.77 0.55 0.17", "O 136 (Ga3) 2.85 0.55 0.19", "O 133 (Ga3) 2.97 0.11 0.04", "O 124 (Ga3) 3.10 0.65 0.33", "Ga 60 (4 O) 3.14 0.41 0.17", "O 123 (Ga3) 3.22 0.53 0.31", "O 148 (Ga3) 3.29 0.29 0.11", "O 163 (Ga3, was Ga2) 3.34 -0.10 0.65", "Ga 28 (4 O) 3.41 0.54 0.33", "Ga 22 (5 O, was 4 O) 3.69 0.53 0.62", "Ga 30 (5 O) 3.75 -0.02 0.09", "O 138 (Ga3) 3.80 0.10 -0.04", "O 103 (Ga3) 3.96 0.34 -0.04"]}, "initial-state_shifts_in_r²SCAN_of_the_cell's_107_O": {"mean_change_from_the_perfect_film_of_the_12_within_4_Å_eV": 0.36, "greatest_eV": {"here": 1.24, "at_the_same_sites_in_the_perfect_film": 1.18}, "number_over_+0.8_eV": {"here": 4, "at_the_same_sites_in_the_perfect_film": 2}}, "rough_addition_to_the_shifts_beside_the_defect_if_it_were_alone,_with_no_background_or_free_carriers,_as_a_point_charge_in_the_film's_calculated_static_permittivity_eV": 0.47, "mean_seconds_for_one_hole_on_16_vCPUs,_with_the_last_two_starting_from_r²SCAN's_orbitals": {"the start in PBEsol": 246, "r²SCAN": 344, "LAK": 402, "HSE06": 2489}, "run_times": ["r²SCAN ground state, with core levels and field gradients, in VASP, 2 runs (179 to 180 atoms): 647 to 747 s each on 16 vCPUs (AMD EPYC, Intel Xeon).", "single points with a core hole in r²SCAN, then LAK, then HSE06, in VASP, 2 runs (179 atoms): 3,346 to 3,621 s each on 16 vCPUs (AMD EPYC).", "LAK ground state, with core levels and field gradients, in VASP (179 atoms): 905 s on 16 vCPUs (Intel Xeon).", "HSE06 ground state, with core levels and field gradients, in VASP (179 atoms): 3,247 s on 16 vCPUs (Intel Xeon)."]}